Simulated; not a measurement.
{"material": "amorphous SiO₂/largely crystalline HfO₂ with an oxide layer of 50% Yb and 50% Zr, at 3.6×10¹⁴ cations/cm²", "family": "thinner and thicker dipole layers between amorphous silica and largely crystalline hafnia", "design": {"dopant": "Zr", "codopant": "Yb", "share": 50, "cations": 4}, "added_cations_1e14_per_cm2": {"Yb": 1.81, "Zr": 1.81}, "method": "Learned potentials made this structure. NEP89 quenched the two films, and PET-MAD relaxed them, and then, with every mass set to 25 u, melted the middle of the stack at 5000 K, held it at 3200 K for 4.5 ps, cooled it to 1400 K in 9 ps and then to 100 K, and relaxed it. r²SCAN in VASP at 420 eV (PAW, Γ point, dipole correction) then relaxed it for up to 12 steps, towards 0.12 eV/Å. Atoms tagged 0 stayed where the potentials put them, and those tagged 2 moved as one body. A threshold shift is the vacuum step of a blank, which is the same stack with a layer of HfO₂, less this stack's. The learned potential is poor for open 4f shells, so it melted Lu in place of Yb, and only the DFT relaxation tells the two apart. There Yb is trivalent, with its 4f electrons held in the core, so their levels are left out of the gap. Our DFT code has no PAW file of Eu, Gd or Yb with 4f in the core, so VASP calculated these cells. The undoped ones are our DFT code's. The blank's layer has as many cations as this one. What HSE06 adds to the blank is taken from a blank with eight. No cell was tested for whether bonds still join the silica to the hafnia.", "check_against_measurements": "At this dose the method failed its check. With La, Al and Y, mean shifts from the blank were 0.165 V off, where predicting no shift gives 0.166, though the three came out in the measured order. From the stack with no layer, which wasn't the check's zero, they were 0.05 V off. The measured values were interpolated or scaled from other doses, and the other elements and quantities are unchecked at this one. No measured shift was compared for Yb. No measured shift was compared for Zr.", "limits": "There is no silicon channel, gate metal or fixed charge, and the layer was put at the interface by hand. The potentials have no explicit long-range electrostatics. PET-MAD's energies favour large dipoles more than r²SCAN's do, so it probably exaggerates differences between layers. The slab's free faces can set its gap. The melt's height is fixed by an assumed volume for each oxide, which the added thickness mostly repeats.", "note": "This is one small glass. Its step scatters from glass to glass by 0.6 to 1.2 V, depending on the layer, so only the mean of many is a prediction. A state's shares are of its weight inside VASP's PAW spheres, and another division would give other shares.", "zero_of_the_shifts": "The blank only adds HfO₂ to HfO₂, which should shift nothing, yet its vacuum step lies 0.21 ± 0.05 V from that of the stack with no layer, for an unknown cause. So the zero of these shifts is unsure by about that much, and those from the blank were mostly more negative than the measured ones. This layer's mean shift is negative from the blank and positive from the stack with no layer, so the calculation doesn't show which way it moves a threshold.", "threshold_shift_of_all_cells_V": {"mean": -0.121, "standard_error": 0.069, "cells": 128, "mean_from_the_stack_with_no_layer": 0.092}, "r2SCAN": {"vacuum_step_hafnia_less_silica_eV": -0.643, "slab_gap_eV": 4.42, "highest_filled_state_shares": {"O": 0.91, "Si": 0.0, "Hf": 0.08, "Yb": 0.0, "Zr": 0.0}, "lowest_empty_state_shares": {"O": 0.14, "Si": 0.0, "Hf": 0.85, "Yb": 0.0, "Zr": 0.0}, "threshold_shift_V": -1.239, "largest_force_left_eV_per_angstrom": 0.217, "dopants": {"Yb": {"effective_coordination_number": 5.74, "oxygen_bond_angstrom": 2.257, "share_of_its_oxygens_on_Si": 0.27, "share_of_its_oxygens_on_Hf": 0.64}, "Zr": {"effective_coordination_number": 4.82, "oxygen_bond_angstrom": 2.037, "share_of_its_oxygens_on_Si": 0.5, "share_of_its_oxygens_on_Hf": 0.4}}, "Si_O_Si_bridges": 41, "oxygens_on_one_Si": 14, "O_O_bonds": 0}, "structure_from_the_learned_potentials": {"cell_angstrom": [10.5, 10.5, 28.0], "elements": "O O Si O O O O Si O O O Si O O O Si O Si Si O O O O O O O Si O Si Si O O O Si O O Si O Si O Si O O O O Si O O Si O Si O O O O Si O O Si O O Si Si O O Si Si O Si Si O O O Hf O Hf O Hf Hf Hf Hf Hf O O O O O Hf O O O O O O O Hf O Hf O Hf O Hf O O Hf O Hf O Hf O O O Hf O O O O Hf O O O O O Hf O Hf Hf O O O Hf O Hf O O O O Hf O Hf O O O O O Yb O O O O O Zr Zr O Yb", "tags": "01110110011110011111010011011001010100000110011000001100011110110000110111122212122222121112121122212221112212111122212212121121121111112222212111111111111", "positions_angstrom": [[8.967, 6.445, 8.299], [10.005, 9.395, 12.872], [2.96, 3.654, 11.644], [4.813, 6.776, 9.876], [9.405, 0.626, 8.185], [8.129, 3.074, 11.892], [9.316, 4.845, 10.423], [9.169, 3.607, 6.43], [5.308, 5.463, 5.472], [3.858, 10.216, 14.442], [8.397, 7.636, 15.228], [7.349, 7.04, 11.906], [3.745, 7.918, 11.891], [7.286, 8.563, 8.063], [1.901, 3.538, 7.712], [0.475, 10.422, 12.096], [8.512, 0.613, 10.609], [2.055, 4.374, 9.069], [9.6, 10.456, 9.634], [2.86, 9.433, 9.802], [4.008, 9.13, 7.552], [3.682, 4.62, 9.132], [6.119, 5.39, 7.904], [0.86, 5.498, 8.973], [4.511, 10.339, 11.595], [2.743, 10.091, 16.788], [3.455, 10.267, 8.548], [10.119, 4.27, 13.039], [3.182, 9.361, 11.367], [6.698, 5.622, 6.352], [3.082, 10.198, 5.39], [0.471, 0.076, 10.458], [2.336, 0.606, 7.724], [7.753, 1.491, 11.745], [7.866, 4.524, 6.005], [0.077, 1.406, 12.592], [9.377, 0.523, 6.559], [7.292, 7.122, 5.997], [1.704, 3.716, 6.11], [3.676, 7.601, 5.257], [1.979, 0.696, 6.129], [2.003, 9.869, 12.305], [4.908, 7.482, 14.295], [3.804, 6.419, 7.436], [4.608, 0.813, 9.07], [2.33, 5.696, 15.679], [6.305, 1.602, 11.03], [8.884, 2.026, 6.106], [8.414, 7.812, 8.974], [9.402, 3.874, 8.016], [4.685, 5.792, 8.628], [0.396, 0.261, 5.981], [1.788, 3.673, 10.501], [2.407, 3.294, 13.083], [2.661, 4.949, 5.547], [9.754, 5.168, 8.92], [0.123, 4.007, 5.748], [8.323, 5.876, 12.551], [2.937, 0.597, 15.429], [3.612, 5.166, 11.743], [7.235, 8.436, 12.716], [7.172, 8.71, 6.429], [8.983, 4.446, 11.94], [3.93, 2.452, 11.14], [8.358, 9.813, 6.06], [4.127, 9.036, 5.936], [3.829, 6.07, 5.854], [2.122, 2.226, 5.553], [4.452, 6.494, 11.436], [4.83, 1.218, 10.667], [5.762, 9.239, 5.763], [9.548, 8.852, 9.359], [7.302, 7.137, 18.555], [3.99, 3.131, 17.446], [0.724, 7.189, 18.802], [3.933, 9.583, 21.209], [0.431, 5.702, 22.689], [2.18, 1.746, 22.312], [3.996, 8.433, 17.354], [7.428, 4.339, 21.219], [5.708, 5.887, 18.642], [2.181, 6.998, 22.317], [9.171, 5.749, 20.737], [7.433, 8.147, 22.743], [9.169, 0.498, 20.726], [0.431, 8.144, 22.739], [3.874, 9.712, 19.068], [0.43, 4.336, 21.214], [7.451, 10.184, 18.996], [2.689, 6.993, 16.644], [3.906, 1.743, 18.88], [5.684, 8.468, 20.928], [3.884, 4.526, 19.087], [2.18, 5.748, 20.733], [0.983, 5.907, 14.9], [8.49, 9.58, 14.19], [7.428, 2.894, 22.741], [7.43, 9.585, 21.209], [9.177, 3.222, 20.925], [9.345, 6.58, 18.711], [9.18, 8.468, 20.925], [0.43, 9.584, 21.21], [7.425, 0.452, 22.683], [0.529, 4.59, 19.114], [7.41, 8.469, 16.828], [5.402, 4.613, 17.006], [9.176, 1.748, 22.311], [5.679, 3.222, 20.927], [5.341, 9.2, 13.636], [5.682, 5.751, 20.735], [9.154, 2.178, 17.851], [3.971, 7.109, 18.862], [0.178, 3.457, 17.458], [5.989, 2.146, 17.516], [3.932, 0.449, 22.682], [2.182, 3.219, 20.922], [0.431, 2.892, 22.734], [9.224, 0.089, 18.151], [5.678, 0.499, 20.723], [3.931, 8.143, 22.739], [7.232, 4.519, 19.044], [2.181, 8.469, 20.925], [1.495, 1.033, 14.888], [5.682, 6.998, 22.322], [6.608, 9.53, 15.013], [2.244, 0.507, 18.636], [5.679, 1.745, 22.312], [5.615, 7.126, 16.758], [1.61, 2.128, 17.75], [0.423, 0.451, 22.682], [5.606, 0.556, 18.62], [5.636, 9.597, 17.262], [2.208, 5.95, 18.656], [0.479, 10.132, 19.011], [7.724, 0.695, 13.144], [9.298, 5.246, 17.181], [7.428, 5.702, 22.699], [9.18, 6.999, 22.321], [3.928, 2.891, 22.741], [3.931, 4.335, 21.216], [2.178, 0.496, 20.729], [10.201, 3.434, 15.514], [3.931, 5.701, 22.691], [2.135, 4.583, 16.963], [3.714, 1.937, 15.905], [7.485, 3.614, 17.124], [8.735, 10.246, 16.183], [5.899, 6.294, 12.124], [9.174, 8.467, 17.872], [7.69, 7.322, 10.36], [3.656, 5.113, 14.955], [5.528, 5.788, 15.187], [0.746, 2.666, 13.926], [7.283, 4.774, 15.188], [9.375, 5.577, 14.882]]}, "structure_after_r2SCAN": {"cell_angstrom": [10.5, 10.5, 28.0], "elements": "O O Si O O O O Si O O O Si O O O Si O Si Si O O O O O O O Si O Si Si O O O Si O O Si O Si O Si O O O O Si O O Si O Si O O O O Si O O Si O O Si Si O O Si Si O Si Si O O O Hf O Hf O Hf Hf Hf Hf Hf O O O O O Hf O O O O O O O Hf O Hf O Hf O Hf O O Hf O Hf O Hf O O O Hf O O O O Hf O O O O O Hf O Hf Hf O O O Hf O Hf O O O O Hf O Hf O O O O O Yb O O O O O Zr Zr O Yb", "tags": "01110110011110011111010011011001010100000110011000001100011110110000110111122212122222121112121122212221112212111122212212121121121111112222212111111111111", "positions_angstrom": [[8.967, 6.445, 8.299], [10.159, 9.33, 12.787], [3.024, 3.673, 11.637], [4.883, 6.756, 9.883], [9.405, 0.626, 8.185], [8.198, 3.103, 12.021], [9.312, 4.816, 10.414], [9.169, 3.607, 6.43], [5.308, 5.463, 5.472], [4.277, 10.718, 14.357], [8.81, 7.961, 15.247], [7.417, 7.135, 11.928], [3.666, 7.875, 11.846], [7.286, 8.563, 8.063], [1.901, 3.538, 7.712], [0.58, 10.453, 12.104], [8.559, 0.698, 10.616], [2.057, 4.374, 9.072], [9.624, 10.487, 9.65], [2.902, 9.464, 9.836], [4.008, 9.13, 7.552], [3.681, 4.62, 9.114], [6.119, 5.39, 7.904], [0.86, 5.498, 8.973], [4.669, 10.318, 11.551], [3.182, 10.498, 16.742], [3.455, 10.267, 8.548], [10.236, 4.4, 13.014], [3.28, 9.38, 11.399], [6.698, 5.622, 6.352], [3.082, 10.198, 5.39], [0.502, 0.157, 10.472], [2.336, 0.606, 7.724], [7.74, 1.56, 11.713], [7.866, 4.524, 6.005], [0.061, 1.331, 12.797], [9.377, 0.523, 6.559], [7.292, 7.122, 5.997], [1.704, 3.716, 6.11], [3.676, 7.601, 5.257], [1.979, 0.696, 6.129], [2.148, 10.032, 12.317], [5.168, 7.972, 14.307], [3.804, 6.419, 7.436], [4.608, 0.813, 9.07], [2.659, 6.094, 15.611], [6.34, 1.76, 10.912], [8.884, 2.026, 6.106], [8.414, 7.812, 8.974], [9.402, 3.874, 8.016], [4.685, 5.792, 8.628], [0.396, 0.261, 5.981], [1.821, 3.69, 10.517], [2.466, 3.403, 13.096], [2.661, 4.949, 5.547], [9.754, 5.168, 8.92], [0.123, 4.007, 5.748], [8.382, 5.944, 12.52], [3.324, 1.009, 15.388], [3.746, 5.141, 11.704], [7.44, 8.514, 12.742], [7.172, 8.71, 6.429], [9.035, 4.505, 11.968], [3.913, 2.398, 11.169], [8.358, 9.813, 6.06], [4.127, 9.036, 5.936], [3.829, 6.07, 5.854], [2.122, 2.226, 5.553], [4.501, 6.53, 11.452], [4.877, 1.237, 10.64], [5.762, 9.239, 5.763], [9.531, 8.878, 9.395], [7.685, 7.497, 18.53], [4.349, 3.523, 17.417], [1.103, 7.566, 18.773], [4.328, 9.996, 21.139], [0.826, 6.115, 22.619], [2.575, 2.159, 22.242], [4.374, 8.811, 17.283], [7.824, 4.752, 21.149], [6.072, 6.261, 18.576], [2.576, 7.412, 22.247], [9.566, 6.162, 20.667], [7.828, 8.56, 22.673], [9.564, 0.911, 20.656], [0.826, 8.557, 22.669], [4.256, 10.104, 19.014], [0.826, 4.749, 21.144], [7.847, 10.565, 18.91], [3.048, 7.389, 16.578], [4.309, 2.124, 18.831], [6.079, 8.881, 20.858], [4.256, 4.926, 19.032], [2.575, 6.161, 20.663], [1.296, 6.272, 14.84], [8.831, 9.745, 14.227], [7.823, 3.307, 22.671], [7.825, 9.998, 21.139], [9.572, 3.635, 20.855], [9.736, 6.949, 18.653], [9.575, 8.882, 20.855], [0.825, 9.997, 21.14], [7.82, 0.865, 22.613], [0.906, 4.98, 19.064], [7.757, 8.829, 16.877], [5.73, 5.007, 16.942], [9.572, 2.161, 22.241], [6.074, 3.635, 20.857], [5.772, 9.658, 13.628], [6.077, 6.164, 20.665], [9.552, 2.534, 17.806], [4.346, 7.496, 18.789], [0.554, 3.835, 17.442], [6.362, 2.525, 17.464], [4.327, 0.862, 22.612], [2.577, 3.632, 20.852], [0.826, 3.305, 22.664], [9.63, 0.449, 18.082], [6.073, 0.912, 20.653], [4.326, 8.556, 22.669], [7.596, 4.898, 18.973], [2.576, 8.882, 20.855], [1.818, 1.341, 14.941], [6.077, 7.411, 22.252], [7.0, 9.738, 15.083], [2.647, 0.911, 18.588], [6.074, 2.158, 22.242], [5.996, 7.506, 16.726], [2.04, 2.572, 17.752], [0.818, 0.864, 22.612], [5.989, 0.945, 18.574], [6.017, 9.966, 17.253], [2.59, 6.352, 18.598], [0.882, 10.542, 18.946], [7.544, 0.648, 13.043], [9.691, 5.604, 17.13], [7.823, 6.115, 22.629], [9.575, 7.412, 22.251], [4.323, 3.304, 22.671], [4.326, 4.748, 21.146], [2.573, 0.909, 20.659], [10.496, 3.761, 15.511], [4.326, 6.114, 22.621], [2.484, 4.995, 16.903], [4.044, 2.382, 15.855], [7.842, 3.992, 17.06], [9.148, 10.595, 16.105], [5.935, 6.446, 12.21], [9.56, 8.839, 17.847], [7.676, 7.343, 10.352], [3.978, 5.537, 14.848], [5.838, 6.218, 15.102], [0.826, 2.781, 13.944], [7.609, 5.195, 15.174], [9.71, 5.882, 14.848]]}, "run_times": ["melt and quench of 2 cells with the learned potential PET-MAD, 64 runs (155 atoms): 2,494 to 3,785 s each on 4 vCPUs (AMD EPYC, Intel Xeon).", "r²SCAN relaxation in VASP, 128 runs (155 atoms): 905 to 5,719 s each on 16 vCPUs (AMD EPYC, Intel Xeon).", "HSE06 single point in VASP, 4 runs (155 atoms): 1,157 to 1,692 s each on 16 vCPUs (AMD EPYC, Intel Xeon)."]}